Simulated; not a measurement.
{"material": "amorphous La₀.₆Hf₀.₄O₁.₇ on Si₃Ge", "family": "amorphous insulators on silicon, germanium and other cubic channels", "design": {"channel": "Si3Ge", "host": "La", "guest": "Hf", "share": 0.4, "nitrogen": 0}, "what": "one periodic stack of amorphous La₀.₆Hf₀.₄O₁.₇ and Si₃Ge(001), with two interfaces", "formula": "Hf16La24Ge24O84Si64", "method": "A stack is periodic, with two abrupt interfaces on Si₃Ge(001), and has no native oxide, interlayer, hydrogen or fixed charge. The insulator has just enough extra anions to take the electrons of the faces' cut bonds. The channel is an unstrained, ordered cell of eight atoms, and not a random alloy. The insulator was melted and quenched between the faces by the learned potential PET-MAD, with every mass set to 25 u, under restraints that keep the channel whole, its back bonds free of anions, the anions apart and the film unpolarised. Then r²SCAN relaxed it for up to about eight steps at one k-point, with the channel's inner planes held, and lined up the two sides by the potentials at their atoms. The insulator's edges are medians over 6 cells of the glass alone, which PET-MAD quenched and r²SCAN relaxed. They are from PBE0 with 1/ε∞ of exact exchange, in one snapshot of PET-MAD's zero-point and 300 K vibrations. The channel's edges are HSE06's at r²SCAN's lattice, with the valence edge raised as spin–orbit coupling raises r²SCAN's. The code is our DFT code, but for the channel's lattice and spin–orbit shift and the glass's ε∞, which are VASP's.", "check_against_measurements": {"summary": "This method failed its check, against internal photoemission from one group on 12 channels and photoemission from seven groups on silicon. Between channels, a change in the insulator's conduction edge over the channel's valence edge was 0.68 eV off (root mean square), where 0.5 was allowed and predicting no change gives 0.70. A change of insulator was 0.69 eV off for electrons, against 0.64, and 0.87 for holes, against 0.92. Without silica, both were about twice as far off as predicting no change. Against internal photoemission, the conduction edges of insulators other than silica lay 0.5 eV too low on silicon, on average, and 0.5 eV too high on germanium. Barriers for holes were 0.7 eV too high on average, and Al₂O₃'s and HfO₂'s on silicon 0.9 to 2.3 eV too high. Nine of the alloy channels weren't compared, SiGe among them. The channel's gap, which the barrier for electrons subtracts, is unchecked, as are the density, the permittivity and the bonds.", "properties": {}}, "caveats": ["The potential feels no long-range field, and it sets where the ions near the interface end up, and so the interface's dipole. Melting eight pairs again in r²SCAN moved their mean barriers by up to 0.7 eV, and the standard errors leave that out.", "A stack has a gap if r²SCAN gives it over 0.3 eV at its one k-point. The others are averaged in, and the mean is unsound if they are the majority.", "By our own rule, a cell is partly crystallised if its cations' strongest Bragg peak is over half a perfect crystal's. Glassy ones have 0.15 to 0.4 of it, and some lie between.", "The hybrid's gaps of these glasses can miss those of real films by about 2 eV either way. Silica's is 9.9 eV against a measured 8.9 (Afanas'ev and Stesmans, 2000)."], "against_photoemission": "This very pair wasn't compared. In the check's AlLaO₃ on Si, the insulator's conduction edge over the channel's valence edge is within 0.1 eV of one group's measured value, and the barrier for holes is 0.36 eV above what follows from that group's gap of the insulator. In the check's LaLuO₃ on Si, the insulator's conduction edge over the channel's valence edge is 0.12 eV below one group's measured value, and the barrier for holes is 0.21 eV above what follows from that group's gap of the insulator. In the check's LaScO₃ on Si, the insulator's conduction edge over the channel's valence edge is 0.18 eV below one group's measured value, and the barrier for holes is within 0.1 eV of what follows from that group's gap of the insulator. This design may miss by another amount.", "this_stack": {"electron_barrier_ev": 2.087, "hole_barrier_ev": 2.666, "r2scan_gap_at_one_k_point_ev": 1.136}, "mean_of_all_stacks": {"electron_barrier_ev": 2.049, "hole_barrier_ev": 2.704, "percent_with_a_gap": 90.0}, "partly_crystallised": false, "strongest_bragg_peak_of_the_cations": 0.408, "mean_atom_of_the_channel_faces": {"bonds_to_insulator_anions": 2.0, "bonds_to_insulator_cations": 0.0, "bonds_along_the_face": 0.0, "share_with_under_four_bonds": 0.0}, "largest_force_left_ev_angstrom": 0.444, "quench_ps": 13.8, "structure_from_learned_potential": {"lattice_angstrom": [[10.99, 0.0, 0.0], [0.0, 10.99, 0.0], [0.0, 0.0, 31.767]], "sites_fractional": [["Si", 0.0238, 0.0264, 0.4387], ["Si", 0.2282, 0.2342, 0.4335], ["Si", 0.0288, 0.525, 0.4304], ["Si", 0.236, 0.7391, 0.4323], ["Si", 0.5105, 0.014, 0.4389], ["Si", 0.7234, 0.2197, 0.437], ["Si", 0.5258, 0.5213, 0.4259], ["Si", 0.7406, 0.7309, 0.4327], ["Ge", 0.1229, 0.3716, 0.3891], ["Si", 0.3759, 0.1259, 0.3933], ["Ge", 0.1221, 0.8821, 0.3923], ["Si", 0.378, 0.6325, 0.3889], ["Ge", 0.6277, 0.3648, 0.3898], ["Si", 0.8766, 0.125, 0.3942], ["Ge", 0.6231, 0.8762, 0.3937], ["Si", 0.8819, 0.6291, 0.3893], ["Si", 0.994, 0.2483, 0.3469], ["Ge", 0.2536, 0.0018, 0.3472], ["Si", 0.0021, 0.7543, 0.3463], ["Ge", 0.2526, 0.501, 0.3461], ["Si", 0.4963, 0.2465, 0.3467], ["Ge", 0.7522, 0.0007, 0.3481], ["Si", 0.5019, 0.7549, 0.3463], ["Ge", 0.7549, 0.4992, 0.3465], ["Si", 0.1236, 0.1264, 0.3027], ["Si", 0.3764, 0.3736, 0.3027], ["Si", 0.1236, 0.6264, 0.3027], ["Si", 0.3764, 0.8736, 0.3027], ["Si", 0.6236, 0.1264, 0.3027], ["Si", 0.8764, 0.3736, 0.3027], ["Si", 0.6236, 0.6264, 0.3027], ["Si", 0.8764, 0.8736, 0.3027], ["Si", 0.9986, 0.0014, 0.2604], ["Si", 0.2514, 0.2486, 0.2604], ["Si", 0.9986, 0.5014, 0.2604], ["Si", 0.2514, 0.7486, 0.2604], ["Si", 0.4986, 0.0014, 0.2604], ["Si", 0.7514, 0.2486, 0.2604], ["Si", 0.4986, 0.5014, 0.2604], ["Si", 0.7514, 0.7486, 0.2604], ["Ge", 0.1236, 0.3736, 0.2172], ["Si", 0.3764, 0.1264, 0.2172], ["Ge", 0.1236, 0.8736, 0.2172], ["Si", 0.3764, 0.6264, 0.2172], ["Ge", 0.6236, 0.3736, 0.2172], ["Si", 0.8764, 0.1264, 0.2172], ["Ge", 0.6236, 0.8736, 0.2172], ["Si", 0.8764, 0.6264, 0.2172], ["Si", 0.9986, 0.2486, 0.173], ["Ge", 0.2514, 0.0014, 0.173], ["Si", 0.9986, 0.7486, 0.173], ["Ge", 0.2514, 0.5014, 0.173], ["Si", 0.4986, 0.2486, 0.173], ["Ge", 0.7514, 0.0014, 0.173], ["Si", 0.4986, 0.7486, 0.173], ["Ge", 0.7514, 0.5014, 0.173], ["Si", 0.1236, 0.1264, 0.1297], ["Si", 0.3764, 0.3736, 0.1297], ["Si", 0.1236, 0.6264, 0.1297], ["Si", 0.3764, 0.8736, 0.1297], ["Si", 0.6236, 0.1264, 0.1297], ["Si", 0.8764, 0.3736, 0.1297], ["Si", 0.6236, 0.6264, 0.1297], ["Si", 0.8764, 0.8736, 0.1297], ["Si", 0.9957, 0.0054, 0.0899], ["Si", 0.2536, 0.2496, 0.0868], ["Si", 0.9992, 0.5009, 0.0846], ["Si", 0.2537, 0.7477, 0.0877], ["Si", 0.4994, 0.0019, 0.0854], ["Si", 0.7503, 0.2499, 0.0852], ["Si", 0.5056, 0.495, 0.0884], ["Si", 0.7536, 0.7441, 0.0856], ["Ge", 0.1299, 0.3738, 0.0418], ["Si", 0.3798, 0.133, 0.0416], ["Ge", 0.1178, 0.8755, 0.0497], ["Si", 0.3884, 0.6243, 0.0475], ["Ge", 0.6186, 0.3686, 0.0399], ["Si", 0.883, 0.1285, 0.0437], ["Ge", 0.622, 0.8674, 0.0427], ["Si", 0.8775, 0.6229, 0.0385], ["Si", 0.0256, 0.2291, 0.9998], ["Ge", 0.2277, 0.0162, 0.0049], ["Si", 0.9952, 0.7696, 0.0018], ["Ge", 0.2832, 0.4922, 0.0005], ["Si", 0.4795, 0.2669, 0.9925], ["Ge", 0.7747, 0.9784, 0.0022], ["Si", 0.5134, 0.7248, 0.9991], ["Ge", 0.7273, 0.5087, 0.992], ["O", 0.0206, 0.4919, 0.7176], ["La", 0.1889, 0.9285, 0.7592], ["O", 0.5027, 0.9434, 0.6867], ["O", 0.3926, 0.2034, 0.6677], ["Hf", 0.6599, 0.9571, 0.8195], ["La", 0.2539, 0.6032, 0.7438], ["O", 0.4894, 0.4746, 0.4727], ["O", 0.4849, 0.3501, 0.8457], ["O", 0.8605, 0.2897, 0.6627], ["O", 0.0116, 0.1573, 0.5584], ["O", 0.8551, 0.2934, 0.8622], ["La", 0.8467, 0.9871, 0.702], ["O", 0.8997, 0.3207, 0.7821], ["Hf", 0.3791, 0.7266, 0.8382], ["Hf", 0.9021, 0.3621, 0.7207], ["O", 0.4748, 0.7052, 0.6319], ["O", 0.6338, 0.6204, 0.4383], ["O", 0.2164, 0.7582, 0.802], ["O", 0.4958, 0.2949, 0.7397], ["O", 0.4806, 0.6176, 0.8762], ["La", 0.3394, 0.1511, 0.6013], ["O", 0.2374, 0.6459, 0.879], ["O", 0.6491, 0.8785, 0.8782], ["O", 0.275, 0.5721, 0.9524], ["O", 0.0178, 0.4765, 0.5828], ["La", 0.6198, 0.8811, 0.6149], ["O", 0.6233, 0.6402, 0.979], ["La", 0.198, 0.0507, 0.8921], ["Hf", 0.1908, 0.1857, 0.6978], ["Hf", 0.3874, 0.3906, 0.516], ["Hf", 0.9632, 0.1944, 0.6168], ["O", 0.1286, 0.1311, 0.4492], ["O", 0.0982, 0.7265, 0.9695], ["O", 0.104, 0.856, 0.8987], ["O", 0.3576, 0.7974, 0.7306], ["O", 0.5857, 0.3909, 0.6513], ["O", 0.1823, 0.2971, 0.8891], ["La", 0.9244, 0.9464, 0.5513], ["La", 0.3064, 0.8344, 0.6568], ["Hf", 0.5448, 0.8365, 0.7412], ["O", 0.5389, 0.2066, 0.9514], ["O", 0.8646, 0.7307, 0.8869], ["O", 0.5194, 0.8126, 0.8058], ["La", 0.1212, 0.4852, 0.6492], ["La", 0.3349, 0.4562, 0.8906], ["Hf", 0.4944, 0.1146, 0.7149], ["O", 0.9949, 0.8625, 0.7351], ["O", 0.8723, 0.5866, 0.6541], ["O", 0.8941, 0.8675, 0.9822], ["O", 0.1202, 0.1261, 0.9807], ["O", 0.9769, 0.7373, 0.566], ["O", 0.2126, 0.0233, 0.6674], ["O", 0.7648, 0.2659, 0.4836], ["O", 0.9963, 0.1251, 0.8874], ["La", 0.0464, 0.6979, 0.8513], ["La", 0.635, 0.1461, 0.5369], ["O", 0.0022, 0.4774, 0.8687], ["O", 0.1599, 0.0572, 0.8164], ["La", 0.6514, 0.2912, 0.8872], ["O", 0.8409, 0.9766, 0.8305], ["O", 0.0249, 0.1784, 0.7244], ["O", 0.2652, 0.779, 0.4814], ["O", 0.2425, 0.3714, 0.7057], ["La", 0.8775, 0.6792, 0.7294], ["La", 0.4126, 0.1728, 0.8143], ["O", 0.2769, 0.9504, 0.9569], ["Hf", 0.8735, 0.4537, 0.8245], ["La", 0.6488, 0.598, 0.6665], ["La", 0.1192, 0.6333, 0.5244], ["Hf", 0.8762, 0.6064, 0.5922], ["O", 0.3966, 0.1047, 0.8804], ["O", 0.6366, 0.6821, 0.7338], ["O", 0.7169, 0.9076, 0.7586], ["O", 0.3081, 0.1163, 0.7419], ["O", 0.6229, 0.1232, 0.8414], ["O", 0.928, 0.6068, 0.7954], ["La", 0.506, 0.9789, 0.9235], ["La", 0.9274, 0.3424, 0.5266], ["O", 0.3399, 0.4716, 0.6307], ["O", 0.9748, 0.9719, 0.482], ["O", 0.6162, 0.1181, 0.4525], ["O", 0.3833, 0.9593, 0.58], ["O", 0.7097, 0.6842, 0.5929], ["O", 0.7291, 0.4615, 0.9384], ["Hf", 0.4163, 0.3872, 0.6842], ["O", 0.4592, 0.9639, 0.4842], ["O", 0.4335, 0.2358, 0.5425], ["O", 0.8044, 0.5009, 0.5458], ["O", 0.7234, 0.0149, 0.9511], ["O", 0.9138, 0.032, 0.63], ["O", 0.4482, 0.5369, 0.7156], ["O", 0.3843, 0.3744, 0.9766], ["O", 0.2762, 0.3094, 0.4738], ["Hf", 0.6821, 0.2442, 0.64], ["O", 0.1358, 0.6286, 0.4425], ["O", 0.2686, 0.4983, 0.5439], ["O", 0.9653, 0.3032, 0.961], ["O", 0.7603, 0.4682, 0.7295], ["O", 0.7053, 0.4911, 0.8405], ["O", 0.5048, 0.4893, 0.5566], ["Hf", 0.3926, 0.5986, 0.5873], ["O", 0.3772, 0.566, 0.8011], ["La", 0.962, 0.1328, 0.8124], ["La", 0.5609, 0.483, 0.779], ["Hf", 0.249, 0.761, 0.9313], ["O", 0.7226, 0.9684, 0.5559], ["O", 0.7473, 0.8319, 0.6692], ["Hf", 0.007, 0.3101, 0.9002], ["O", 0.67, 0.1405, 0.6919], ["O", 0.7902, 0.2441, 0.5857], ["O", 0.1289, 0.2516, 0.6384], ["O", 0.5203, 0.0274, 0.7705], ["O", 0.3533, 0.8538, 0.8844], ["O", 0.5717, 0.1308, 0.6076], ["O", 0.1937, 0.6685, 0.6749], ["Hf", 0.3734, 0.8534, 0.5294], ["La", 0.6519, 0.6142, 0.5196], ["O", 0.9967, 0.4856, 0.4782], ["La", 0.8734, 0.9313, 0.9038], ["La", 0.6763, 0.6497, 0.8967], ["O", 0.4365, 0.7783, 0.9602], ["O", 0.4963, 0.7403, 0.5444], ["O", 0.7787, 0.7557, 0.4804], ["O", 0.2677, 0.7339, 0.569]]}, "structure_after_r2scan": {"lattice_angstrom": [[10.99, 0.0, 0.0], [0.0, 10.99, 0.0], [0.0, 0.0, 31.767]], "sites_fractional": [["Si", 0.0232, 0.0236, 0.4344], ["Si", 0.2238, 0.2322, 0.4306], ["Si", 0.0222, 0.5224, 0.4313], ["Si", 0.2336, 0.7324, 0.4324], ["Si", 0.5047, 0.0184, 0.4384], ["Si", 0.7214, 0.2214, 0.4361], ["Si", 0.5271, 0.5263, 0.4267], ["Si", 0.7388, 0.7352, 0.434], ["Ge", 0.1176, 0.3729, 0.3885], ["Si", 0.3741, 0.1271, 0.3918], ["Ge", 0.1253, 0.878, 0.391], ["Si", 0.3777, 0.6313, 0.3891], ["Ge", 0.6256, 0.3682, 0.3903], ["Si", 0.874, 0.1261, 0.3932], ["Ge", 0.6197, 0.8775, 0.3944], ["Si", 0.8792, 0.6318, 0.3906], ["Si", 0.9924, 0.2479, 0.3459], ["Ge", 0.2541, 0.0011, 0.3461], ["Si", 0.0011, 0.7525, 0.3461], ["Ge", 0.2515, 0.5006, 0.346], ["Si", 0.4969, 0.2478, 0.3462], ["Ge", 0.7501, 0.0004, 0.3477], ["Si", 0.5012, 0.7542, 0.3463], ["Ge", 0.7549, 0.5007, 0.3467], ["Si", 0.1236, 0.1264, 0.3027], ["Si", 0.3764, 0.3736, 0.3027], ["Si", 0.1236, 0.6264, 0.3027], ["Si", 0.3764, 0.8736, 0.3027], ["Si", 0.6236, 0.1264, 0.3027], ["Si", 0.8764, 0.3736, 0.3027], ["Si", 0.6236, 0.6264, 0.3027], ["Si", 0.8764, 0.8736, 0.3027], ["Si", 0.9986, 0.0014, 0.2604], ["Si", 0.2514, 0.2486, 0.2604], ["Si", 0.9986, 0.5014, 0.2604], ["Si", 0.2514, 0.7486, 0.2604], ["Si", 0.4986, 0.0014, 0.2604], ["Si", 0.7514, 0.2486, 0.2604], ["Si", 0.4986, 0.5014, 0.2604], ["Si", 0.7514, 0.7486, 0.2604], ["Ge", 0.1236, 0.3736, 0.2172], ["Si", 0.3764, 0.1264, 0.2172], ["Ge", 0.1236, 0.8736, 0.2172], ["Si", 0.3764, 0.6264, 0.2172], ["Ge", 0.6236, 0.3736, 0.2172], ["Si", 0.8764, 0.1264, 0.2172], ["Ge", 0.6236, 0.8736, 0.2172], ["Si", 0.8764, 0.6264, 0.2172], ["Si", 0.9986, 0.2486, 0.173], ["Ge", 0.2514, 0.0014, 0.173], ["Si", 0.9986, 0.7486, 0.173], ["Ge", 0.2514, 0.5014, 0.173], ["Si", 0.4986, 0.2486, 0.173], ["Ge", 0.7514, 0.0014, 0.173], ["Si", 0.4986, 0.7486, 0.173], ["Ge", 0.7514, 0.5014, 0.173], ["Si", 0.1236, 0.1264, 0.1297], ["Si", 0.3764, 0.3736, 0.1297], ["Si", 0.1236, 0.6264, 0.1297], ["Si", 0.3764, 0.8736, 0.1297], ["Si", 0.6236, 0.1264, 0.1297], ["Si", 0.8764, 0.3736, 0.1297], ["Si", 0.6236, 0.6264, 0.1297], ["Si", 0.8764, 0.8736, 0.1297], ["Si", 0.9954, 0.0042, 0.09], ["Si", 0.2525, 0.2498, 0.0869], ["Si", 0.9981, 0.5006, 0.0847], ["Si", 0.2523, 0.7479, 0.0881], ["Si", 0.499, 0.0011, 0.0857], ["Si", 0.7494, 0.2493, 0.0853], ["Si", 0.5045, 0.4953, 0.0882], ["Si", 0.7515, 0.7435, 0.0856], ["Ge", 0.1265, 0.3725, 0.0419], ["Si", 0.3753, 0.1279, 0.0419], ["Ge", 0.1143, 0.8715, 0.0497], ["Si", 0.3838, 0.6233, 0.0476], ["Ge", 0.6146, 0.3645, 0.0401], ["Si", 0.8781, 0.1242, 0.0438], ["Ge", 0.6176, 0.8649, 0.0428], ["Si", 0.8723, 0.6194, 0.0384], ["Si", 0.0219, 0.2247, 0.0014], ["Ge", 0.2232, 0.0105, 0.0052], ["Si", 0.9884, 0.767, 0.0024], ["Ge", 0.2807, 0.4883, 0.0014], ["Si", 0.4733, 0.2621, 0.9935], ["Ge", 0.7685, 0.9746, 0.0019], ["Si", 0.5083, 0.7224, 0.999], ["Ge", 0.7206, 0.5043, 0.9924], ["O", 0.996, 0.4785, 0.7147], ["La", 0.1639, 0.9112, 0.7578], ["O", 0.4723, 0.9272, 0.6855], ["O", 0.3591, 0.1748, 0.6687], ["Hf", 0.6375, 0.9383, 0.8194], ["La", 0.2304, 0.5898, 0.7412], ["O", 0.4855, 0.4836, 0.4736], ["O", 0.4604, 0.3342, 0.8444], ["O", 0.846, 0.2605, 0.6655], ["O", 0.973, 0.1403, 0.556], ["O", 0.8317, 0.2803, 0.8633], ["La", 0.8184, 0.9644, 0.7037], ["O", 0.8928, 0.3124, 0.7839], ["Hf", 0.3549, 0.7113, 0.8367], ["Hf", 0.8841, 0.3432, 0.722], ["O", 0.4686, 0.6756, 0.6306], ["O", 0.6345, 0.6243, 0.441], ["O", 0.1929, 0.7419, 0.801], ["O", 0.4698, 0.2743, 0.7404], ["O", 0.4614, 0.5995, 0.8725], ["La", 0.3244, 0.1625, 0.5979], ["O", 0.2194, 0.6326, 0.8795], ["O", 0.629, 0.8587, 0.8772], ["O", 0.2689, 0.5657, 0.9529], ["O", 0.013, 0.4919, 0.579], ["La", 0.6082, 0.8795, 0.6111], ["O", 0.6173, 0.6351, 0.98], ["La", 0.1757, 0.0406, 0.8944], ["Hf", 0.1639, 0.1583, 0.6985], ["Hf", 0.3777, 0.3921, 0.5132], ["Hf", 0.9302, 0.1561, 0.6153], ["O", 0.126, 0.1284, 0.447], ["O", 0.0888, 0.7181, 0.9702], ["O", 0.0859, 0.8427, 0.8991], ["O", 0.3349, 0.7759, 0.7277], ["O", 0.5595, 0.3702, 0.6541], ["O", 0.1582, 0.2866, 0.8886], ["La", 0.8767, 0.9069, 0.5366], ["La", 0.2881, 0.8217, 0.6532], ["Hf", 0.5285, 0.8142, 0.7384], ["O", 0.5299, 0.2009, 0.9519], ["O", 0.8439, 0.7174, 0.8866], ["O", 0.4931, 0.7944, 0.803], ["La", 0.097, 0.4542, 0.6475], ["La", 0.3122, 0.441, 0.8901], ["Hf", 0.4684, 0.0918, 0.7153], ["O", 0.9685, 0.8361, 0.7341], ["O", 0.8424, 0.5814, 0.6513], ["O", 0.8896, 0.8663, 0.9824], ["O", 0.1162, 0.122, 0.9817], ["O", 0.9843, 0.7387, 0.5638], ["O", 0.1706, 0.9812, 0.6798], ["O", 0.7627, 0.2696, 0.4826], ["O", 0.9737, 0.1132, 0.8895], ["La", 0.0274, 0.6823, 0.8529], ["La", 0.6224, 0.1582, 0.5359], ["O", 0.9804, 0.4652, 0.8704], ["O", 0.144, 0.045, 0.8179], ["La", 0.6278, 0.2796, 0.887], ["O", 0.8177, 0.969, 0.829], ["O", 0.0021, 0.1529, 0.7288], ["O", 0.2686, 0.7707, 0.481], ["O", 0.2132, 0.3473, 0.706], ["La", 0.8477, 0.6609, 0.7331], ["La", 0.3871, 0.1524, 0.8149], ["O", 0.2666, 0.9393, 0.9572], ["Hf", 0.8528, 0.44, 0.8265], ["La", 0.6237, 0.5758, 0.6706], ["La", 0.1186, 0.6265, 0.5253], ["Hf", 0.87, 0.6154, 0.5913], ["O", 0.3698, 0.1012, 0.8834], ["O", 0.6088, 0.6511, 0.7388], ["O", 0.697, 0.878, 0.7598], ["O", 0.2859, 0.0979, 0.7437], ["O", 0.5927, 0.0986, 0.846], ["O", 0.9091, 0.5912, 0.7967], ["La", 0.4909, 0.9724, 0.921], ["La", 0.9116, 0.3444, 0.5305], ["O", 0.3149, 0.4186, 0.6292], ["O", 0.9729, 0.9564, 0.4753], ["O", 0.6131, 0.121, 0.4511], ["O", 0.3415, 0.9618, 0.5798], ["O", 0.7378, 0.7363, 0.579], ["O", 0.7174, 0.4532, 0.9394], ["Hf", 0.3903, 0.3592, 0.688], ["O", 0.4469, 0.9729, 0.4831], ["O", 0.4232, 0.2399, 0.54], ["O", 0.7819, 0.5038, 0.5519], ["O", 0.7099, 0.0034, 0.9511], ["O", 0.8566, 0.0028, 0.6302], ["O", 0.4206, 0.5145, 0.7155], ["O", 0.3771, 0.3685, 0.9773], ["O", 0.2753, 0.3092, 0.47], ["Hf", 0.663, 0.2299, 0.6426], ["O", 0.1314, 0.6242, 0.4431], ["O", 0.2517, 0.4742, 0.5456], ["O", 0.9577, 0.2975, 0.9631], ["O", 0.7399, 0.4442, 0.7292], ["O", 0.6829, 0.4765, 0.8409], ["O", 0.4874, 0.494, 0.558], ["Hf", 0.3641, 0.5649, 0.5944], ["O", 0.3437, 0.5467, 0.8004], ["La", 0.9484, 0.1219, 0.813], ["La", 0.5308, 0.4661, 0.7823], ["Hf", 0.2365, 0.751, 0.931], ["O", 0.689, 0.9788, 0.5508], ["O", 0.6945, 0.806, 0.6769], ["Hf", 0.9848, 0.2979, 0.9016], ["O", 0.6442, 0.12, 0.6927], ["O", 0.7726, 0.2433, 0.5887], ["O", 0.1002, 0.2119, 0.6376], ["O", 0.5064, 0.01, 0.7702], ["O", 0.3374, 0.8407, 0.883], ["O", 0.5513, 0.1286, 0.6073], ["O", 0.1969, 0.633, 0.663], ["Hf", 0.3661, 0.8572, 0.5292], ["La", 0.6335, 0.6249, 0.5225], ["O", 0.9871, 0.4806, 0.4788], ["La", 0.8544, 0.9189, 0.9027], ["La", 0.6539, 0.6382, 0.8969], ["O", 0.4334, 0.7721, 0.9589], ["O", 0.5144, 0.7839, 0.5441], ["O", 0.7754, 0.7667, 0.4819], ["O", 0.2785, 0.7152, 0.5678]]}, "definitions": "The barrier for holes is the channel's valence edge less the insulator's, and that for electrons is the insulator's conduction edge less the channel's. By our own rule, the glass's valence edge passes over one filled level for every 20 anions, which in oxides usually puts it 0.2 to 0.7 eV under the highest, and with nitrogen can put it further. Its conduction edge passes over up to as many empty levels that are spread over fewer than ten atoms.", "run_times": ["r²SCAN and HSE06 on the channel's crystal in our DFT code (8 atoms): 120 s on 16 vCPUs (Intel Xeon).", "melt, quench and vibrations of the glass with PET-MAD, 6 runs (100 atoms): 1,805 to 3,463 s each on 4 vCPUs (AMD EPYC).", "r²SCAN relaxation of the glass in our DFT code, 6 runs (100 atoms): 272 to 474 s each on 16 vCPUs (AMD EPYC, Intel Xeon).", "levels of the glass in our DFT code, once with HSE06 and twice with dielectric-dependent PBE0, 6 runs (100 atoms): 453 to 999 s each on 16 vCPUs (AMD EPYC, Intel Xeon).", "melt and quench of the insulator on the channel with PET-MAD, 10 runs (212 atoms): 571 to 1,368 s each on 16 vCPUs (AMD EPYC, Intel Xeon).", "r²SCAN relaxation of the stack in our DFT code, 10 runs (212 atoms): 209 to 742 s each on 16 vCPUs (AMD EPYC, Intel Xeon)."]}